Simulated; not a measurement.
{"formula": "LaNiO2", "space_group": "P4/mmm", "property": "magnetic ordering temperature, exchange couplings and magnons", "method": {"name": "r²SCAN linear response, with a classical Monte Carlo", "program": "The DFT code and UppASD 6.0.2"}, "notes": ["The spins are turned slightly, with all the electrons free to relax, and the energy is mapped on E = −Σ J e·e over pairs of unit vectors, so a positive J favours parallel spins.", "The response leaves out the U with which the crystal was relaxed.", "The Curie–Weiss temperature is much rougher than an ordering temperature, and can have the wrong sign where couplings compete.", "A coupling's neighbours are the number of such pairs that an atom of its first site has, on average.", "The remaining notes are on the crystal's structure and ground state.", "r²SCAN+U can choose the wrong magnetic order, or give one to a crystal that really has none."], "caution": "Some of these results are doubtful; see the notes after them.", "values": {"neel_temperature_K": 234, "mean_field_temperature_K": 336, "curie_weiss_temperature_K": -331, "model_keeps_the_order": true, "magnon_bandwidth_meV": 206, "fastest_magnon_speed_km_per_s": 78, "slowest_magnon_speed_km_per_s": 65, "mean_spins_with_what_they_induce_μB": {"Ni": 0.91}, "chief_couplings": [{"pair": "Ni–Ni", "distance_Å": 3.34, "neighbours": 2, "spins": "parallel", "J_meV": -1.0}, {"pair": "Ni–Ni", "distance_Å": 3.98, "neighbours": 4, "spins": "opposed", "J_meV": -19.4}, {"pair": "Ni–Ni", "distance_Å": 5.2, "neighbours": 8, "spins": "opposed", "J_meV": -0.8}, {"pair": "Ni–Ni", "distance_Å": 5.63, "neighbours": 4, "spins": "parallel", "J_meV": -0.7}, {"pair": "Ni–Ni", "distance_Å": 6.68, "neighbours": 2, "spins": "parallel", "J_meV": 4.4}]}, "structure": {"cell": {"a": 3.984, "c": 3.339}, "sites": [["La", "1a", 0, 0, 0], ["Ni", "1d", 0.5, 0.5, 0.5], ["O", "2e", 0, 0.5, 0.5]], "relaxed_in": "r²SCAN+U (U = 2.4 eV on Ni)", "starting_structure": "a calculated one from the Materials Project"}, "measured": ["Measurements find no magnetic order, down to 0.24 K, by nuclear magnetic resonance, on a powder (though G-type and stripe-type order aren't wholly excluded; Zhao et al., arXiv:2104.11187, 2021)."], "ground_state": {"method": "r²SCAN+U", "program": "dft", "energy_above_hull_meV_per_atom": 230, "magnetic_order": "antiferromagnetic"}, "notes_on_the_results": {"notes": ["An oxide or a halide without a gap is often a false metal, whose couplings can be far from the real crystal's.", "In this calculation it is a metal.", "All of one atom's couplings add up to: Ni +86.9 meV. In such a sum each counts as positive where it favours this order. The model fades them out between 12 and 24 Å, and each sum is of the faded ones, though the chief couplings are given whole. In the model, parallel spins lie 86 meV per spin above this order, with the structure held.", "In the model this order is stable against every small turn, so no spiral, canting or other order lies lower.", "Moments this small change their size as they turn, which the model leaves out, so the temperatures may be wrong by a factor of two or more.", "The magnons are from linear spin-wave theory without anisotropy. The higher magnons would be broadened by the electrons' spin flips. The model holds these small moments at a fixed size, so its magnons may be far off.", "The response is on a k-mesh of 1,024 points, with a smearing of 0.1 eV.", "A metal's distant couplings converge slowly. In our test on 142 metals of up to 16 atoms, by the force theorem, a k-mesh 1.5 times as fine, with the couplings faded out by 36 Å, changed the mean-field temperature by a median 1%. It changed those stiffnesses and magnon speeds that we would give as values by a median 3%, and one in ten by over 14%, and it reversed the order's stability against small turns in 9 of the metals.", "The remaining notes are on the crystal's structure and ground state.", "The lowest calculated mixture of competing phases rests on the fitted energy of Ni, with which that metal's compounds are usually off by 0.1 eV for each of its atoms, and seldom by over 0.3. Alloys and other metal-rich compounds of Ni are left out in r²SCAN+U, and one of them might lower the mixture.", "The crystal comes out as a metal with its U, which suits insulators: a U favours moments, and an order of charges or orbitals that would open a gap can be missed."]}, "run_times": {"this_property": ["r²SCAN single point (8 atoms, 128 k-points, spin-polarised, light settings): 5 s on 4 vCPUs (AMD EPYC).", "r²SCAN single point with exchange couplings (8 atoms, 1,024 k-points, spin-polarised): 4.0 min on 8 vCPUs (Intel Xeon).", "UppASD, classical Heisenberg Monte Carlo temperature scan with the model's ground state and spin waves (2 spins and 1,094 couplings per cell, supercells of some thousands of spins): 5.7 min on 2 vCPUs (Intel Xeon).", "Together these used 44 vCPU-minutes."]}}